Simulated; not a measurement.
{"formula": "NbV2Sb", "space_group": "Ama2", "property": "magnetic moments under pressure", "method": {"name": "r²SCAN, from cells of slightly less and more volume with the shape and atoms relaxed, at 0 K", "program": "dft", "known_error": "In our tests of r²SCAN on three strongly magnetic metals, the net moment's fall with pressure was within 12% of the measured one in two of them, but three times too small in YFe₂, and in 29 crystals whose d ln m/d ln V was 1 or more, another meta-GGA found no magnetic order in half, and typically differed by a factor of two in the rest."}, "notes": ["The values leave out spin–orbit coupling."], "caution": "Some of these results are doubtful; see the notes after them.", "structure": {"cell": {"a": 5.037, "b": 7.113, "c": 7.182}, "sites": [["Nb", "4b", 0.25, 0.1239, 0], ["V", "4a", 0, 0, 0.3652], ["V", "4b", 0.25, 0.3702, 0.2532], ["Sb", "4b", 0.25, 0.2369, 0.6216]], "relaxed_in": "r²SCAN", "starting_structure": "a calculated one from the Open Quantum Materials Database"}, "values": {"log_moment_slope_with_log_volume": null, "hydrostatic_bulk_modulus_GPa": 166}, "ground_state": {"method": "r²SCAN", "program": "dft", "energy_above_hull_meV_per_atom": 48, "magnetic_order": "antiferromagnetic", "kind_of_order_is_decided_in_this_method": false}, "notes_on_the_results": {"notes": ["Those differ slightly, which adds to the error of any difference between the runs, and can by itself fail a check.", "With 0.5% less and more volume (steps of 0.005 in ln V), and the shape and atoms relaxed, in the same magnetic order, the pressure changes by +0.838 and −0.819 GPa, which is a bulk modulus of 166 GPa. Each 1% of volume changes a by 0.30%, b by 0.36% and c by 0.34%.", "The usual steps of 2%, with a looser tolerance on the forces, were set aside, since a cell's spin density had fallen by over half, or doubled. That may be the crystal's own response, in which case these results hold only for small changes of volume, or it may be numerical, as where a run ends in a higher electronic state.", "The three cells that give the values were all relaxed in the DFT code. The run times, inputs and messages also cover those of the larger steps.", "The remaining notes are on the crystal's structure and ground state.", "The magnetic order is undecided, since the lowest states are too close to rank with confidence. DFT often gives a metal weak moments that the real one lacks, so this one's may not be real."]}, "run_times": {"this_property": ["r²SCAN relaxation in a fixed cell, 10 runs (8 atoms, 700 k-points, spin-polarised): from 39 s (2 steps) to 94 s (4 steps) on 16 vCPUs, summing to 12 min.", "r²SCAN relaxation in a fixed cell, 3 runs (8 atoms, 700 k-points, spin-polarised, 3 steps): 13 to 16 min each on 4 vCPUs (Intel Xeon), summing to 42 min.", "Together these used 6.1 vCPU-hours."]}}